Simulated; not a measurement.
{"formula": "BaDy2NiO5", "space_group": "Immm", "property": "relaxed structure and formation energy", "method": {"name": "r²SCAN+U (U = 2.4 eV on Ni)", "program": "our DFT code", "known_error": "On oxides and halides with a U in our tests, it missed measured formation enthalpies by 0.03 eV per atom and volumes by 1% on average. Its competing phases and elements may have used one too. Put on one zero, their energies agreed within 0.13 meV per atom in nine of ten, but about one magnetic run in fifty ended in another state."}, "notes": ["A learned potential took the relaxation's first steps, and DFT finished it. No distortion of lower symmetry was looked for, except any that an order of spins or orbitals brings, so the crystal may be unstable against one.", "The hull is built from a list of measured and predicted phases of these elements, in the same method. Most of those were relaxed by a learned potential and then loosely by DFT, which in a few left the potential's cell as it was.", "The energies of the metals with a U, and of O₂, F₂ and Cl₂, each have a shift that is fitted to measured formation enthalpies.", "A label such as O1 counts that element's sites, in the structure's order.", "The formation energy is relative to bcc Ba, hcp Dy (taken without spin, though weak 5d moments would lower that metal by about 20 meV per atom in r²SCAN with 4f frozen), Ni's fitted energy and O₂'s fitted energy.", "Our list of phases has no other structure of this formula, so none was compared.", "Dy is calculated as trivalent, with its 4f electrons held in the core, so their moment and levels are left out. Its PAW file is pslibrary's, regenerated with an added f projector that was set by agreement with VASP.", "Holding 4f in the core leaves false steps in formation energy from one lanthanide to the next. In our tests against measurement, and relative to La₂O₃, the sesquioxides in plain r²SCAN are bound too weakly by 0.4 eV for each Pr, 0.25 for Nd and 0.1 for Sm, and too strongly by up to 0.1 for Tb to Er and 0.2 for Tm. Gd's and Lu's, with 4f in the valence, are 0.15 and 0.2 too weak on that scale. The steps are smaller in alloys. The energy above the hull mostly cancels these steps. A frozen 4f shell overstates the lanthanides' contraction. In our r²SCAN tests against measured cells, insulators' volumes were typically 2% too large with Pr or Nd and 1 to 2% too small with Dy to Tm, against 0.5% too large with Y, La or Lu.", "Its gap is called direct or indirect in the zone of the magnetic cell, which is twice as large as the crystal's primitive cell and folds its bands.", "In our tests on oxides of divalent Mn or Ni, the gap in r²SCAN with a U was mostly too narrow, by up to 1.8 eV.", "r²SCAN+U can choose the wrong magnetic order, or give one to a crystal that really has none."], "values": {"formation_energy_eV_per_atom": -3.16, "energy_above_hull_meV_per_atom": 5, "band_gap_eV": 2.69, "gap_is_direct": false, "least_direct_gap_eV": 2.94, "density_g_per_cm3": 8.12, "volume_Å3_per_atom": 13.65, "magnetic_order_without_4f_moments": "antiferromagnetic", "kind_of_order_is_decided_in_this_method": true, "net_moment_without_4f_moments_μB_per_formula_unit": 0.0, "dimensions_of_bonding": 3, "is_polar": false, "nearest_neighbours_Å": {"Ni–O": 1.88, "Dy–O": 2.24, "Ba–O": 2.88}, "neighbours": {"Ba": "10 O (2 at 2.88 and 8 at 2.94 Å)", "Dy": "7 O (2 at 2.24, 1 at 2.30 and 4 at 2.41 Å)", "Ni": "6 O (2 at 1.88 and 4 at 2.19 Å, the nearest two 180° apart) [NiO₆ octahedron, uneven bonds, angles 78 to 102°]", "O1": "2 Ni at 1.88 Å (180° apart), 2 Dy at 2.30 Å and 2 Ba at 2.88 Å", "O2": "1 Ni at 2.19 Å, 3 Dy (1 at 2.24 and 2 at 2.41 Å) and 2 Ba at 2.94 Å"}, "shortest_distances_of_other_pairs_Å": {"Dy–Ni": 2.97, "Ba–Ni": 3.44, "Dy–Dy": 3.6, "Ba–Dy": 3.68, "Ba–Ba": 3.77, "Ni–Ni": 3.77}, "lowest_mixture_of_other_formulas": [{"formula": "Ba5Dy8Ni4O21", "space_group": "I4/m", "share_of_atoms": 0.844, "formation_energy_eV_per_atom": -3.157, "structure_is_by_analogy": true}, {"formula": "Dy2O3", "space_group": "Ia-3", "share_of_atoms": 0.111, "formation_energy_eV_per_atom": -4.0, "structure_is_from": "the Materials Project"}, {"formula": "NiO", "space_group": "Fm-3m", "share_of_atoms": 0.044, "formation_energy_eV_per_atom": -1.234, "structure_is_from": "the Materials Project"}], "energy_above_that_mixture_meV_per_atom": 5}, "measured": ["Measured at an unlisted temperature: a = 3.773 Å, b = 5.777 Å and c = 11.352 Å (Müller-Buschbaum and Rüter, Zeitschrift für anorganische und allgemeine Chemie, 1989; COD 2002127). The relaxed volume is 0.7% smaller. In the measured cell, the relaxed fractional coordinates put every atom within 0.02 Å of its measured place.", "The measured magnetic order is antiferromagnetic, doubling the 3.8 Å and 11.4 Å axes, at 1.5 K, by neutron diffraction (quoted by Singh et al., arXiv:1304.4550, 2013). The calculation holds the 4f electrons of Dy in the core, and so leaves out their moments.", "The measured Néel temperature is 58 K, from magnetisation and heat capacity, on a polycrystal (Singh et al., arXiv:1304.4550, 2013). The calculation holds the 4f electrons of Dy in the core, and so leaves out their moments.", "A real order can be non-collinear, or repeat over a longer distance than any of the few arrangements that are calculated.", "Measured: volume 13.75 Å³/atom (diffraction)."], "structure": {"cell": {"a": 3.765, "b": 5.754, "c": 11.338}, "sites": [["Ba", "2a", 0, 0, 0], ["Dy", "4j", 0.5, 0, 0.2971], ["Ni", "2c", 0.5, 0.5, 0], ["O", "2d", 0.5, 0, 0.5], ["O", "8l", 0, 0.2399, 0.3505]], "relaxed_in": "r²SCAN+U (U = 2.4 eV on Ni)", "before_relaxation": {"source": "a measured one from the Crystallography Open Database", "space_group": "Immm", "cell": {"a": 3.773, "b": 5.777, "c": 11.352}, "sites": [["Ba", "2a", 0, 0, 0], ["Dy", "4j", 0.5, 0, 0.2971], ["Ni", "2c", 0.5, 0.5, 0], ["O", "2d", 0.5, 0, 0.5], ["O", "8l", 0, 0.24, 0.352]]}}, "notes_on_the_results": {"notes": ["Through its 10 O, Ba shares faces with 2 Ba, 4 Dy and 4 Ni, edges with 4 Dy, and corners with 2 Ba and 8 Dy. Through its 7 O, Dy shares faces with 2 Ba and 2 Ni, edges with 2 Ba and 6 Dy, and corners with 4 Ba, 1 Dy and 2 Ni. Through its 6 O, Ni shares faces with 4 Ba and 4 Dy, and corners with 4 Dy and 2 Ni (Ni–O–Ni 180°).", "The relaxed crystal is itself among the listed phases, one from the Materials Project, and the Materials Project or the COD lists a sample in its space group.", "Occupations of the d shells' natural orbitals, out of 1 for each spin, with U = 2.4 eV on Ni: Ni, majority 1.00 × 2, 0.99 × 2, 0.98 and minority 1.00, 0.99 × 2, 0.21, 0.13."]}, "run_times": {"relaxation_and_ground_state": ["Our DFT code, r²SCAN+U single point, 11 runs: from 8 s (9 atoms, 80 k-points, spin-polarised, light settings) to 45 s (18 atoms, 200 k-points, spin-polarised) on 4 vCPUs, summing to 3.9 min.", "Our DFT code, r²SCAN+U relaxation (9 atoms, 64 k-points, spin-polarised, 6 steps): 14 s on 4 vCPUs (Intel Xeon 6975P-C).", "Our DFT code, r²SCAN+U single point with band energies (18 atoms, 200 k-points, bands at 107 k-points, spin-polarised): 2.0 min on 4 vCPUs (Intel Xeon 6975P-C).", "Our DFT code, r²SCAN+U single point with band energies (18 atoms, 200 k-points, bands at 43 k-points, spin-polarised): 4 s on one H100 GPU.", "Our DFT code, r²SCAN+U single point with band energies (18 atoms, 200 k-points, bands at 11 k-points, spin-polarised): 13 s on 16 vCPUs (AMD EPYC).", "Together these used 28 vCPU-minutes and 4 s of an H100."]}}